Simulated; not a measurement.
{"formula": "Ba2CdPuS5", "space_group": "Cmc2_1", "property": "magnetic ordering temperature, exchange couplings and magnons", "method": {"name": "r²SCAN linear response, with a classical Monte Carlo", "program": "The DFT code and UppASD 6.0.2", "known_error": "Our tests had too few crystals with such spins to give its error."}, "notes": ["The spins are turned slightly, with all the electrons free to relax, and the energy is mapped on E = −Σ J e·e over pairs of unit vectors, so a positive J favours parallel spins.", "The response is on a k-mesh of 81 points, with 192 empty bands and a smearing of 0.05 eV.", "The Curie–Weiss temperature is much rougher than an ordering temperature, and can have the wrong sign where couplings compete.", "With the same couplings, quantum spins S would have mean-field and Curie–Weiss temperatures (S + 1)/S times as large as these classical ones.", "The remaining notes are on the crystal's structure and ground state.", "A partly filled 5f shell has several states in r²SCAN, and a calculation can end in one that is up to 0.1 eV per atom above the lowest, with another gap and another ranking of the magnetic orders.", "r²SCAN puts the filled 5f levels of plutonium too high and the empty ones too low, so the real gap may be much wider than r²SCAN's.", "With spin–orbit coupling a gap in r²SCAN+rVV10 is usually too narrow, so it needn't be nearer the real one than the gap without.", "r²SCAN+rVV10 can choose the wrong magnetic order, or give one to a crystal that really has none."], "caution": "Some of these results are doubtful; see the notes after them.", "structure": {"cell": {"a": 4.188, "b": 17.796, "c": 12.817}, "sites": [["Ba", "4a", 0, 0.1092, 0], ["Ba", "4a", 0, 0.1283, 0.3767], ["Cd", "4a", 0, 0.4556, 0.2368], ["Pu", "4a", 0, 0.2078, 0.672], ["S", "4a", 0, 0.0578, 0.6297], ["S", "4a", 0, 0.2859, 0.036], ["S", "4a", 0, 0.3069, 0.3104], ["S", "4a", 0, 0.3551, 0.6848], ["S", "4a", 0, 0.4957, 0.915]], "relaxed_in": "r²SCAN+rVV10", "starting_structure": "a calculated one from the Alexandria database"}, "values": {"curie_temperature_K": null}, "ground_state": {"method": "r²SCAN+rVV10", "program": "dft", "energy_above_hull_meV_per_atom": 3, "magnetic_order": "ferromagnetic"}, "notes_on_the_results": {"notes": ["Because of the f moments of Pu, none of the figures below is given as a value.", "In this calculation it is an insulator. Its spins are Pu 4.00 μB, with what they induce around them. Spin–orbit coupling is left out, and the functional describes the f moments of Pu badly, so what follows may be far from the truth.", "The chief couplings in meV, each with the first atom's number of such neighbours: Pu–Pu +3.94 (2 at 4.19 Å), +0.27 (4 at 6.91 Å), −0.34 (4 at 9.10 Å), +0.14 (4 at 9.14 Å).", "All of one atom's couplings add up to: Pu +8.46 meV. The model fades them out between 7 and 14 Å, and each sum is of the faded ones, though the chief couplings are given whole.", "In the model this order is stable against every small turn, so no spiral, canting or other order lies lower.", "In a classical Monte Carlo (UppASD) it orders at 8.8 K, against 33 K in mean field. In one direction its order has next to no stiffness, since its layers or chains are hardly coupled or since couplings cancel, and a lone layer or chain of such spins never quite orders. So the Monte Carlo's figure is only an estimate: the temperature at which the order spreads across the finite sample that was simulated, or across one of its layers. Whether and where the real crystal orders would depend on its anisotropy and on quantum fluctuations, which are left out. The Curie–Weiss temperature is +33 K for these classical spins.", "Magnons, by UppASD's linear spin-wave theory without anisotropy: their band is 8.3 meV wide, and the stiffness D of ħω = Dq² is 5.2 meV Å², the geometric mean of three principal values that run from 0.57 to 27. That is an exchange stiffness A of 0.04 pJ/m.", "In our tests this response put near neighbours' couplings up to about 4 meV too far in favour of the order that it started from. With couplings as weak as these, that can decide whether the order is stable, and raise its temperature and its magnons' energies and speeds.", "The remaining notes are on the crystal's structure and ground state.", "The ground state's moments on plutonium are the spins alone, without the orbital moments that spin–orbit coupling brings. The real moments on plutonium, and their order, may be quite different, or they may vanish."]}, "run_times": {"this_property": ["r²SCAN single point (18 atoms, 40 k-points, spin-polarised, light settings): 2.9 min on 4 vCPUs (Intel Xeon).", "r²SCAN single point with exchange couplings (18 atoms, 81 k-points, spin-polarised): 5.7 min on 32 vCPUs (Intel Xeon).", "UppASD, classical Heisenberg Monte Carlo temperature scan with the model's ground state and spin waves (2 spins and 52 couplings per cell, supercells of some thousands of spins): 26 s on 16 vCPUs (AMD EPYC).", "Together these used 3.3 vCPU-hours."]}}